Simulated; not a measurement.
{"formula": "MnNiSb", "space_group": "F-43m", "property": "relaxed structure and ground state", "method": {"name": "r²SCAN", "program": "dft", "spin_orbit_shift_from": {"band gap": "r²SCAN+SOC", "formation energy": "r²SCAN+SOC"}, "in_general": "The crystal is relaxed with density functional theory in a plane-wave PAW code, using r²SCAN, a meta-GGA functional, with spin. DFT starts from a learned potential's guess (PET-MAD or PET-OMat) where that lies near the starting structure, and from the starting structure too where the guess goes far. A few collinear magnetic orders are tried wherever a moment survives, and the relaxation keeps the starting symmetry unless such an order lowers it. All this is at 0 K, for perfectly ordered crystals, without zero-point energy, spin–orbit coupling, a Hubbard U or long-range dispersion forces.", "caveats": ["In our tests r²SCAN made most magnetic metals' net moments too large, a few by over half. A weak moment can be several times too large, and even a large one may not be real."]}, "notes": ["In our tests r²SCAN made most magnetic metals' net moments too large, a few by over half. A weak moment can be several times too large, and even a large one may not be real."], "values": {"volume_Å3_per_atom": 17.03, "density_g_per_cm3": 7.65, "formation_energy_eV_per_atom": -0.38, "cohesive_energy_eV_per_atom": 3.86, "band_gap_eV": 0.0, "formation_energy_with_spin_orbit_eV_per_atom": -0.376, "band_gap_with_spin_orbit_eV": 0.0, "magnetic_order": "ferromagnetic", "net_spin_moment_μB_per_formula_unit": 4.06, "largest_atomic_spin_moment_μB": 3.88}, "structure": {"cell": {"a": 5.89}, "sites": [["Mn", "4a", 0, 0, 0], ["Ni", "4c", 0.25, 0.25, 0.25], ["Sb", "4b", 0.5, 0.5, 0.5]], "relaxed_in": "r²SCAN", "starting_structure": "a measured one from the Crystallography Open Database", "before_relaxation": {"space_group": "F-43m", "cell": {"a": 5.927}, "sites": [["Mn", "4a", 0, 0, 0], ["Ni", "4c", 0.25, 0.25, 0.25], ["Sb", "4b", 0.5, 0.5, 0.5]]}}, "measured": ["Measured at an unlisted temperature: a = 5.927 Å (Otto et al., Journal of Physics: Condensed Matter 1, 2341, 1989; COD 1538915). The relaxed volume is 1.9% smaller."], "notes_on_the_results": {"notes": ["Relaxed MnNiSb: space group F-43m, 3 atoms in the primitive cell, 17.03 Å³ per atom, 7.65 g/cm³", "Neighbours: Mn has 4 Ni at 2.55 Å and 6 Sb at 2.95 Å. Ni has 4 Sb at 2.55 Å and 4 Mn at 2.55 Å. Sb has 4 Ni at 2.55 Å and 6 Mn at 2.95 Å.", "Formation energy: −0.380 eV per atom, from antiferromagnetic δ-Mn (space group Im-3m, lower in r²SCAN than its usual form), ferromagnetic fcc Ni (space group Fm-3m) and rhombohedral Sb (space group R-3m).", "Magnetism: ferromagnetic, with a net moment of 4.06 μB per formula unit (μ₀M = 0.926 T). The moments within atomic spheres, whose radii are about 0.4 of each atom's shortest bond and so grow with it, are Mn 3.88, Ni 0.18, Sb −0.06 μB.", "This is the lowest state found from five collinear starts. On the structure relaxed from parallel spins, rougher runs with fewer k-points give the states these energies in meV per Mn, by the share of Mn–Mn pairs that are opposed: parallel, 0; 1/4 at 4.16 Å and half at 5.89 Å, +83; 2/3 at 4.16 Å and none at 5.89 Å, +162; 2/3 at 4.16 Å and 1/3 at 5.89 Å, +187. With each relaxed and with the full k-points, the best other state of short period lies 162 meV per Mn higher. An order that turns over less often, as with two layers up and two down, or unevenly, as with one spin in four, lies closer to parallel spins, at +83 meV per Mn in the rougher runs, but isn't counted as the best other state. The list leaves out further states, from +199 up.", "Band gap (r²SCAN): none, so it is a metal. The density of states at the Fermi level, averaged over about 0.1 eV, is 0.29 per eV per atom. Its spin polarisation is 56%, in favour of the majority spin. It isn't a half-metal: the minority spin has a gap of 0.53 eV, but the Fermi level lies 0.22 eV below it.", "In r²SCAN it is a metal with spin–orbit coupling and without it. The coupling hardly changes the density of states at the Fermi level.", "Spin moments in μB with the coupling (and without it, on the same k-mesh), started from the ground state's own along c: Mn 3.88 (3.88), Ni 0.18 (0.18), net 4.06 (4.06) per formula unit. Orbital moments aren't counted.", "In r²SCAN the coupling raises the formation energy by 0.004 eV per atom, to −0.376."]}, "run_times": {"this_calculation": ["r²SCAN single point, 9 runs (spin-polarised): from 6 s (3 atoms, 6×6×6 k-mesh) to 58 s (6 atoms, 864 k-points) on 4 vCPUs, summing to 3.5 min.", "r²SCAN relaxation (3 atoms, 9×9×9 k-mesh, spin-polarised, 3 steps): 25 s on 4 vCPUs (Intel Xeon).", "r²SCAN relaxation, 2 runs (spin-polarised): 23 s (3 atoms, 16×16×16 k-mesh, 3 steps) and 87 s (6 atoms, 392 k-points, 4 steps) on 16 vCPUs.", "r²SCAN single point with band energies, 3 runs (3 atoms, 16×16×16 k-mesh, spin-polarised): from 30 s (bands at 22 k-points) to 45 s (bands at 145 k-points) on 4 vCPUs (AMD EPYC), summing to 1.8 min.", "r²SCAN single point with density of states (3 atoms, 14×14×14 k-mesh, spin-polarised): 21 s on 4 vCPUs (AMD EPYC).", "r²SCAN+SOC single point with density of states (3 atoms, 14×14×14 k-mesh): 46 s on 16 vCPUs (AMD EPYC).", "Together these used 66 vCPU-minutes."]}}